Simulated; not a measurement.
{"formula": "B6O", "space_group": "Cmcm", "property": "relaxed structure and formation energy", "method": {"name": "r²SCAN", "program": "dft", "known_error": "On alloys and other crystals with few anions or none in our tests, it missed measured formation enthalpies by 0.05 eV per atom and volumes by 1.5% on average. Its competing phases and elements may have used one too. Put on one zero, their energies agreed within 0.13 meV per atom in nine of ten, but about one magnetic run in fifty ended in another state."}, "notes": ["A learned potential took the relaxation's first steps, and DFT finished it. No distortion of lower symmetry was looked for, except any that an order of spins or orbitals brings, so the crystal may be unstable against one.", "The hull is built from a list of measured and predicted phases of these elements, in the same method. Most of those were relaxed by a learned potential and then loosely by DFT, which in a few left the potential's cell as it was.", "A label such as B1 counts that element's sites, in the structure's order.", "The formation energy is relative to α-rhombohedral B and O₂ molecules.", "The gap in r²SCAN is typically 20 to 30% too narrow, by our tests."], "values": {"formation_energy_eV_per_atom": -0.753, "energy_above_hull_meV_per_atom": 0, "cohesive_energy_eV_per_atom": 6.47, "band_gap_eV": 2.08, "gap_is_direct": false, "least_direct_gap_eV": 2.28, "density_g_per_cm3": 2.63, "volume_Å3_per_atom": 7.31, "magnetic_order": "none", "dimensions_of_bonding": 3, "is_polar": false, "nearest_neighbours_Å": {"B–O": 1.49, "B–B": 1.69}, "neighbours": {"B1": "6 B at 1.69 to 1.81 Å", "B2": "1 O at 1.49 Å and 5 B (2 at 1.75, 2 at 1.77 and 1 at 1.81 Å)", "B3": "6 B at 1.69 to 1.80 Å", "B4": "6 B (1 at 1.69, 3 at 1.78 and 2 at 1.79 Å)", "B5": "1 O at 1.49 Å and 5 B (2 at 1.75, 2 at 1.78 and 1 at 1.80 Å)", "O": "3 B at 1.49 Å"}, "lowest_mixture_of_other_formulas": [{"formula": "B36O5", "space_group": "P-1", "share_of_atoms": 0.956, "formation_energy_eV_per_atom": -0.628, "structure_is_from": "the Materials Project"}, {"formula": "B2O3", "space_group": "P3_121", "share_of_atoms": 0.044, "formation_energy_eV_per_atom": -2.544, "structure_is_from": "the Materials Project"}], "energy_above_that_mixture_meV_per_atom": -41}, "measured": ["Measured on B6O (B4C type, R-3m): density 2.64 g/cm³ (powder).", "Measured on B6O (B4C type, R-3m): density 2.65 g/cm³ (powder, calculated from cell for B12O2, X-ray density).", "Measured on B6O (R-3m): volume 7.34 Å³/atom (diffraction)."], "structure": {"cell": {"a": 5.372, "b": 8.749, "c": 8.704}, "sites": [["B", "8f", 0, 0.0494, 0.0834], ["B", "8f", 0, 0.2559, 0.0876], ["B", "8g", 0.1653, 0.3242, 0.25], ["B", "8g", 0.1658, 0.9875, 0.25], ["B", "16h", 0.2373, 0.3454, 0.6492], ["O", "8f", 0, 0.3403, 0.561]], "relaxed_in": "r²SCAN", "before_relaxation": {"source": "a calculated one from the Open Quantum Materials Database", "space_group": "Cmcm", "cell": {"a": 5.383, "b": 8.749, "c": 8.721}, "sites": [["B", "8f", 0, 0.0491, 0.0836], ["B", "8f", 0, 0.2558, 0.0878], ["B", "8g", 0.1651, 0.3243, 0.25], ["B", "8g", 0.1657, 0.9873, 0.25], ["B", "16h", 0.2376, 0.3454, 0.6493], ["O", "8f", 0, 0.3401, 0.5612]]}}, "notes_on_the_results": {"notes": ["Another structure of this formula, a measured one (COD 1540089) in space group R-3m, is level with the crystal, and has nearly the same volume.", "No moments survive from a start with parallel spins.", "The band gap is indirect, from a point near k = (0, 1, 0.37) to the zone-boundary point k = (0, 1, 0). At their nearest, the two edges' k-points lie 0.27 Å⁻¹ apart. The least direct gap lies at a point near k = (0, 1, 0.08). Here k is in the reciprocal axes of the conventional cell."]}, "run_times": {"relaxation_and_ground_state": ["The learned potential PET-MAD, first guess at the structure, which DFT may not use (28 atoms): 13 s on 4 vCPUs (AMD EPYC).", "r²SCAN single point (28 atoms, 48 k-points, spin-polarised): 17 s on 4 vCPUs (AMD EPYC).", "r²SCAN single point (28 atoms, 180 k-points): 8 s on 16 vCPUs (AMD EPYC).", "r²SCAN relaxation (28 atoms, 48 k-points, 6 steps): 11 s on 16 vCPUs (AMD EPYC).", "r²SCAN single point with band energies (28 atoms, 48 k-points, bands at 56 k-points): 7 s on 16 vCPUs (AMD EPYC).", "r²SCAN single point with band energies, 2 runs (28 atoms, 48 k-points): 6 s (bands at 16 k-points) and 11 s (bands at 19 k-points) on 4 vCPUs (AMD EPYC).", "Together these used 10 vCPU-minutes."]}}